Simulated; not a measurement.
{"formula": "Tl6SCl4", "space_group": "P4/mnc", "property": "band gap under pressure", "method": {"name": "r²SCAN+rVV10, from cells of slightly less and more volume with the shape and atoms relaxed, at 0 K", "program": "dft", "known_error": "In our tests of r²SCAN on nine mostly stiff crystals without moments, the gap's dE/d ln V was on average 1.0 eV from the measured one and its dE/dP 7 meV per GPa, though a soft crystal's error per GPa can be many times that."}, "notes": ["The slopes leave out spin–orbit coupling, which can change them.", "The remaining notes are on the crystal's structure and ground state.", "Without spin–orbit coupling, the gap in r²SCAN+rVV10 of a halide of Tl or Pb is typically about 10% too narrow.", "With spin–orbit coupling a gap in r²SCAN+rVV10 is usually too narrow, so it needn't be nearer the real one than the gap without."], "structure": {"cell": {"a": 8.311, "c": 9.167}, "sites": [["Tl", "4e", 0, 0, 0.3069], ["Tl", "8h", 0.1223, 0.328, 0], ["S", "2a", 0, 0, 0], ["Cl", "8g", 0.1635, 0.6635, 0.25]], "relaxed_in": "r²SCAN+rVV10", "starting_structure": "a calculated one from the Materials Project"}, "values": {"gap_slope_with_pressure_meV_per_GPa": -133, "gap_slope_with_log_volume_eV": 3.0, "least_direct_gap_slope_with_log_volume_eV": 3.0, "hydrostatic_bulk_modulus_GPa": 22.6}, "ground_state": {"method": "r²SCAN+rVV10", "program": "dft", "energy_above_hull_meV_per_atom": 0, "band_gap_eV": 1.77, "band_gap_with_spin_orbit_eV": 1.56, "magnetic_order": "none"}, "notes_on_the_results": {"notes": ["With 2% less and more volume (steps of 0.02 in ln V), and the shape and atoms relaxed, the pressure changes by +0.48 and −0.42 GPa, which is a bulk modulus of 22.6 GPa. Each 1% of volume changes a by 0.39% and c by 0.22%.", "The r²SCAN+rVV10 gap changes by −59 meV when squeezed and by +60 meV when stretched, so dE/d ln V is 3.00 eV and dE/dP is −132.8 meV per GPa.", "The gap stays direct, so the least direct gap has nearly the same slope."]}, "run_times": {"this_property": ["r²SCAN+rVV10 relaxation in a fixed cell, 5 runs (22 atoms, 64 k-points): from 10 s (1 step) to 31 s (4 steps) on 16 vCPUs (AMD EPYC), summing to 92 s.", "r²SCAN+rVV10 single point with band energies, 3 runs (22 atoms, 3×3×3 k-mesh, bands at 21 k-points): 9 to 10 s each on 16 vCPUs (AMD EPYC), summing to 29 s.", "Together these used 32 vCPU-minutes."]}}